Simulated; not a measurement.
{"formula": "SiC", "space_group": "P3m1", "property": "lattice thermal conductivity", "of": {"temperature_K": 300}, "method": {"name": "the phonons' Boltzmann equation with three-phonon, four-phonon and isotope scattering, and wave-like tunnelling between branches, on forces from r²SCAN", "program": "Our DFT code, phono3py 4.13 and FourPhonon 1.3, with our own scripts for the force constants", "known_error": "In our test of r²SCAN near 300 K on 44 crystals that are bonded in three dimensions, it lay typically 13% above single crystals' measured values and 50% above polycrystals', and one in ten was off by a factor of 2."}, "notes": ["The conductivity is a mean over directions, for the perfect lattice as it is at 0 K, whether or not that survives to this temperature.", "The force constants were fitted to the forces in 70 randomly displaced supercells, with Born charges found by perturbation theory in our DFT code with r²SCAN.", "The strongest bonds set the cubic forces' share, which says little of a loosely held atom.", "The carriers' medians are weighted by the heat that each mode carries, and that of the free path needn't be the product of the other two. These medians follow whichever modes still carry the heat, so more scattering can raise them.", "Branches are counted from the lowest at each wavevector.", "The phonons' mesh has 363 wavevectors, and a listed mode's share of the heat is that of all its equivalent wavevectors together. The modes nearest Γ also stand for the longer waves that the mesh misses, so their shares, and those of the lowest frequencies, depend on the mesh.", "Tunnelling between branches is in the conductivity, and is left out of the shares of the heat and of the medians.", "The grains' walls are taken to scatter every phonon. The values by axis within one grain have the bulk crystal's tunnelling.", "An element's sites are numbered in the order in which the structure lists them.", "Wavevectors q are in the reciprocal axes of the conventional cell.", "The remaining notes are on the crystal's structure and ground state.", "The gap in r²SCAN is typically 20 to 30% too narrow, by our tests."], "caution": "The crystal's structure or ground state is in some doubt; see the notes after the results.", "structure": {"cell": {"a": 3.078, "c": 25.182}, "sites": [["Si", "1a", 0, 0, 0], ["Si", "1a", 0, 0, 0.2001], ["Si", "1a", 0, 0, 0.4001], ["Si", "1a", 0, 0, 0.6002], ["Si", "1b", "1/3", "2/3", 0.1001], ["Si", "1b", "1/3", "2/3", 0.5002], ["Si", "1b", "1/3", "2/3", 0.8001], ["Si", "1c", "2/3", "1/3", 0.3001], ["Si", "1c", "2/3", "1/3", 0.7], ["Si", "1c", "2/3", "1/3", 0.9001], ["C", "1a", 0, 0, 0.075], ["C", "1a", 0, 0, 0.275], ["C", "1a", 0, 0, 0.4751], ["C", "1a", 0, 0, 0.6752], ["C", "1b", "1/3", "2/3", 0.1753], ["C", "1b", "1/3", "2/3", 0.5754], ["C", "1b", "1/3", "2/3", 0.8753], ["C", "1c", "2/3", "1/3", 0.3753], ["C", "1c", "2/3", "1/3", 0.775], ["C", "1c", "2/3", "1/3", 0.9751]], "relaxed_in": "r²SCAN", "starting_structure": "a measured one from the Crystallography Open Database"}, "values": {"conductivity_W_per_m_K": 350, "conductivity_by_axis_W_per_m_K": {"a": 390, "b": 390, "c": 260}, "isotopically_pure_conductivity_W_per_m_K": 390, "conductivity_in_100_nm_grains_W_per_m_K": 84, "conductivity_by_axis_within_one_100_nm_grain_W_per_m_K": {"a": 98, "b": 98, "c": 55}, "frequency_below_which_heat_is_carried_in_100_nm_grains_cm-1": {"50%": 299, "90%": 463}, "percent_of_heat_by_the_lowest_three_branches_in_100_nm_grains": 18, "lattice_thermal_diffusivity_mm2_per_s": 160, "isochoric_heat_capacity_MJ_per_m3_K": 2.14, "heat_carriers": {"median_free_path_nm": 640, "median_speed_km_per_s": 6.9, "median_lifetime_ps": 98, "percent_of_heat_capacity_that_carries_half_the_heat": 1.8}, "frequency_below_which_heat_is_carried_cm-1": {"50%": 167, "90%": 360}, "percent_of_heat_by_frequency_cm-1": {"0 to 50": 4, "50 to 100": 15, "100 to 150": 15, "150 to 200": 23, "200 to 250": 10, "250 to 300": 13, "300 to 350": 9, "350 to 400": 5, "400 to 450": 3, "over 450": 4}, "percent_of_heat_by_branch": {"1": 14, "2": 13, "3": 8, "4": 8, "5": 14, "6": 8, "7 to 60": 35}, "modes_that_carry_the_most_heat": [{"branch": 5, "at": "q = (1/11, 0, 0)", "equivalent_wavevectors": 6, "frequency_cm-1": 144, "speed_km_per_s": 12, "lifetime_ps": 170, "percent_of_heat": 5.1}, {"branch": 5, "at": "q = (1/11, 0, 1/3)", "equivalent_wavevectors": 6, "frequency_cm-1": 151, "speed_km_per_s": 12, "lifetime_ps": 150, "percent_of_heat": 4.2}, {"branch": 6, "at": "q = (0, 1/11, 1/3)", "equivalent_wavevectors": 6, "frequency_cm-1": 151, "speed_km_per_s": 12, "lifetime_ps": 150, "percent_of_heat": 4.1}, {"branch": 1, "at": "q = (1/11, 0, 0)", "equivalent_wavevectors": 6, "frequency_cm-1": 83, "speed_km_per_s": 7.2, "lifetime_ps": 220, "percent_of_heat": 2.5}, {"branch": 2, "at": "q = (0, 0, 1/3)", "equivalent_wavevectors": 2, "frequency_cm-1": 32, "speed_km_per_s": 7.2, "lifetime_ps": 1800, "percent_of_heat": 2.0}, {"branch": 1, "at": "q = (0, 0, 1/3)", "equivalent_wavevectors": 2, "frequency_cm-1": 32, "speed_km_per_s": 7.2, "lifetime_ps": 1800, "percent_of_heat": 2.0}, {"branch": 2, "at": "q = (1/11, 0, 0)", "equivalent_wavevectors": 6, "frequency_cm-1": 88, "speed_km_per_s": 7.3, "lifetime_ps": 160, "percent_of_heat": 1.9}, {"branch": 3, "at": "q = (0, 0, 1/3)", "equivalent_wavevectors": 2, "frequency_cm-1": 59, "speed_km_per_s": 13, "lifetime_ps": 480, "percent_of_heat": 1.8}], "heat_capacity_weighted_anharmonic_linewidth_percent_of_frequency": 0.13, "cubic_forces_at_classical_thermal_displacements_percent_of_harmonic": 10, "four_phonon_percent_of_heat_carrying_phonons_scattering": 1, "tunnelling_percent_of_conductivity": 1}, "measured": ["Measured on SiC (phase not stated): thermal conductivity 4.9 W/(cm K) (substrate).", "Measured on SiC (6H, P63mc): thermal conductivity 4.9 W/(cm K) (single crystal, in the basal plane, 300 K, n-type, N impurity 1e17 per cm3, longitudinal heat flow).", "Measured on SiC (4H, P63mc): thermal conductivity 345 W/(m K) (single crystal, along c, 300 K, semi-insulating).", "Measured on SiC (4H, P63mc): thermal conductivity 4.9 W/(cm K) (298 K, high purity).", "Measured on SiC (6H, P63mc): thermal conductivity 273 W/(m K) (single crystal, along c, 300 K, semi-insulating).", "Measured on SiC (α, P63mc): thermal conductivity 500 W/(m K) (298 K).", "Measured on SiC (6H, P63mc): thermal conductivity 4.9 W/(cm K), or 490 W/(m K) (in the basal plane, 298 K)."], "ground_state": {"method": "r²SCAN", "program": "our DFT code", "energy_above_hull_meV_per_atom": 0, "magnetic_order": "none"}, "notes_on_the_results": {"notes": ["The conductivity would be 1% higher without four-phonon scattering, and 3% lower in the relaxation-time approximation.", "Our own correction for the longest sound waves, which phono3py's mesh samples poorly, gives 9% of the conductivity.", "By the fitted force constants, the lowest optical mode at Γ is 94 cm⁻¹, moving the atoms mostly perpendicular to c, with 71% of its kinetic energy on Si (14% on Si5 and 14% on Si4) and 29% on C; and the lowest mode of the waves that double the cell, at A, is 48 cm⁻¹, moving the atoms mostly perpendicular to c, with 70% of its kinetic energy on Si (14% on Si7 and 13% on Si10) and 30% on C.", "A separate calculation of its harmonic spectrum, by frozen waves, found no imaginary mode at its own wavevectors.", "The remaining notes are on the crystal's structure and ground state.", "Another structure of this formula is level with the crystal within the error of its estimate. The estimate rests on a stored DFT result in VASP's r²SCAN, shifted by a fit to the scale of our DFT code's r²SCAN. Only the shift depends on a structure that a learned potential relaxed."]}, "run_times": {"this_property": ["Drawing of randomly displaced supercells: 2 s on 4 vCPUs (AMD EPYC).", "Our DFT code, r²SCAN single point, 74 runs: from 6 s (60 atoms, 9 k-points) to 19 s (100 atoms, 15 k-points) on 16 vCPUs (AMD EPYC), summing to 14 min.", "Our DFT code, r²SCAN DFPT permittivity and Born charges with their ground state (20 atoms, 64 k-points, further k-points of its own for the field's response): 38 s on 16 vCPUs (AMD EPYC).", "phono3py and FourPhonon, phonon Boltzmann transport with three-phonon scattering and randomly sampled four-phonon processes, after a fit of force constants to given forces (20 atoms, 363 three-phonon q-points): 7.3 min on 16 vCPUs (AMD EPYC).", "Together these used 5.8 vCPU-hours."]}}